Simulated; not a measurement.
{"formula": "Ba2Zn3As2O2", "space_group": "I4/mmm", "property": "dielectric response", "method": {"name": "r²SCAN perturbation theory, at 0 K", "program": "dft", "known_error": "In our tests against measurements, in r²SCAN, electronic permittivities of main-group and closed-shell compounds were typically 4% too high (65 crystals), and static ones from 20 to 40 were 16% off (20, mostly measured at room temperature)."}, "notes": ["In our tests on crystals that have gaps under 1.5 eV and no Pb or Bi, the electronic permittivity was up to 40% off.", "The indices and the reflectance, at normal incidence, hold well below the gap and above the vibrations, and the polarisability is by Clausius and Mossotti's relation. A single permittivity is a mean over directions, and the single index and the reflectance follow from the mean electronic permittivity. The principal indices are listed lowest first, and the birefringence is their spread.", "Tensors have x along a and y in the plane of a and b, and a Born tensor is that of the atom at its site's listed position, with a row for each direction of the field. An element's sites are numbered in the structure's order.", "The listed frequencies are harmonic, at Γ and transverse, with each degenerate set given once. Stability away from Γ wasn't calculated.", "The remaining notes are on the crystal's structure and ground state.", "The gap of an oxide of Zn, Cd, In or tetravalent Sn in r²SCAN is often half the real one."], "caution": "Some of these results are doubtful; see the notes after them.", "structure": {"cell": {"a": 4.168, "c": 19.912}, "sites": [["Ba", "4e", 0, 0, 0.4113], ["Zn", "2a", 0, 0, 0], ["Zn", "4d", 0, 0.5, 0.25], ["As", "4e", 0, 0, 0.1752], ["O", "4c", 0, 0.5, 0]], "relaxed_in": "r²SCAN", "starting_structure": "a calculated one from the Materials Project"}, "values": {"static_permittivity": 22.5, "electronic_permittivity": 8.6, "ionic_permittivity": 13.9, "refractive_index": 2.93, "principal_refractive_indices": [2.808, 2.992, 2.992], "birefringence": 0.184, "reflectance_below_the_gap": 0.241, "electronic_polarisability_Å3_per_formula_unit": 29.6, "static_permittivity_tensor": [[19.6, 0, 0], [0, 19.6, 0], [0, 0, 28.3]], "electronic_permittivity_tensor": [[8.95, 0, 0], [0, 8.95, 0], [0, 0, 7.88]], "born_charges_e": [{"site": "Ba", "mean": 2.91, "tensor": [[2.5, 0, 0], [0, 2.5, 0], [0, 0, 3.72]]}, {"site": "Zn1", "mean": 2.64, "tensor": [[2.62, 0, 0], [0, 2.62, 0], [0, 0, 2.69]]}, {"site": "Zn2", "mean": 1.66, "tensor": [[2.17, 0, 0], [0, 2.17, 0], [0, 0, 0.64]]}, {"site": "As", "mean": -2.9, "tensor": [[-3.21, 0, 0], [0, -3.21, 0], [0, 0, -2.27]]}, {"site": "O", "mean": -2.98, "tensor": [[-2.62, 0, 0], [0, -2.9, 0], [0, 0, -3.43]]}], "infrared_active_frequencies_cm-1": [59, 73, 118, 146, 158, 215, 241, 332, 405], "permittivity_that_each_adds": [4.45, 0.01, 0.4, 0.0, 3.66, 0.84, 3.34, 1.12, 0.07], "other_optical_frequencies_cm-1": [69, 97, 130, 148, 182, 183, 190], "highest_polar_longitudinal_frequency_cm-1": 409}, "ground_state": {"method": "r²SCAN", "program": "dft", "energy_above_hull_meV_per_atom": 6, "magnetic_order": "none"}, "notes_on_the_results": {"notes": ["The k-mesh may be coarse for the vibrations. It wasn't refined further, since a small error in their forces would change the static permittivity by under 4%.", "The least direct gap is only 0.69 eV in r²SCAN, whose gaps are usually too narrow, so the electronic permittivity and the figures that follow from it may be too large. In our tests r²SCAN's ε∞ was 7% above measurement in GaAs, but 29% in Cu₂O, whose band edge has d states.", "Of the 13.9 that the ions add to the mean permittivity, 4.45 comes from the vibration at 59 cm⁻¹ (kinetic energy 56% Zn, 31% As and 13% Ba), 3.66 from that at 158 cm⁻¹ (60% As and 34% Zn) and 3.34 from that at 241 cm⁻¹ (85% O and 13% Zn). The polar vibrations' mean frequency, weighted by what each adds and taken over inverse squares, is 95 cm⁻¹.", "The lowest optical vibration's kinetic energy is 56% Zn, 31% As and 13% Ba, and the highest one's 99% O.", "The structure's symmetry forbids piezoelectricity."]}, "run_times": {"this_property": ["r²SCAN DFPT Γ-point phonons, permittivity and Born charges with their ground state (9 atoms, 243 k-points, 1,125-point k-mesh for the density and further k-points of its own for the field's response): 69 s on 16 vCPUs (AMD EPYC)."]}}